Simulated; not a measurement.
{"formula": "C2H7ClN4S", "space_group": "P2_1/c", "property": "spin–orbit splittings at the band edges", "method": {"name": "r²SCAN with spin–orbit coupling", "program": "dft", "known_error": "In our tests on 11 semiconductors with no atom heavier than tellurium, r²SCAN's split-off energies were typically 5% under the measured ones (in Carrier and Wei, arXiv:cond-mat/0403409), while its gaps are usually too narrow, and its spin splittings have had only one test against measurement (Sakano et al., arXiv:1205.3005)."}, "notes": ["The bands, and so the gap, were made self-consistent with spin–orbit coupling, with no atom moved.", "The crystal has an inversion, which with time reversal keeps every level twofold, so no band's spins are split.", "The remaining notes are on the crystal's structure and ground state.", "In a crystal of molecules, the gap in r²SCAN+rVV10 was typically 35 to 45% narrower than by G₀W₀ in our tests."], "structure": {"cell": {"a": 6.499, "b": 6.49, "c": 14.72, "beta": 90.63}, "sites": [["C", "4e", 0.0088, 0.239, 0.0339], ["C", "4e", 0.245, 0.2093, 0.1676], ["H", "4e", 0.1254, 0.7358, 0.0901], ["H", "4e", 0.1408, 0.1972, 0.4119], ["H", "4e", 0.1503, 0.6355, 0.3592], ["H", "4e", 0.2934, 0.6757, 0.4617], ["H", "4e", 0.3113, 0.198, 0.5371], ["H", "4e", 0.4677, 0.2224, 0.7596], ["H", "4e", 0.4821, 0.084, 0.6579], ["N", "4e", 0.007, 0.2161, 0.4461], ["N", "4e", 0.162, 0.6897, 0.424], ["N", "4e", 0.1934, 0.2451, 0.5781], ["N", "4e", 0.4212, 0.2034, 0.6939], ["S", "4e", 0.1104, 0.0503, 0.234], ["Cl", "4e", 0.4931, 0.736, 0.085]], "relaxed_in": "r²SCAN+rVV10", "starting_structure": "a measured one from the Crystallography Open Database"}, "values": {"r²SCAN_gap_without_the_coupling_eV": 3.14, "r²SCAN_gap_with_the_coupling_eV": 3.14, "valence_top_at": "Γ", "conduction_bottom_at": "Γ", "valence_spin_splitting_meV": 0, "valence_spin_splitting_coefficient_α_eV_Å": 0, "conduction_spin_splitting_meV": 0, "conduction_spin_splitting_coefficient_α_eV_Å": 0}, "ground_state": {"method": "r²SCAN+rVV10", "program": "dft", "energy_above_hull_meV_per_atom": 52, "magnetic_order": "none"}, "notes_on_the_results": {"notes": ["Without the coupling, neither edge is a threefold level that lies clear of the other bands, so no split-off energy is given.", "The remaining notes are on the crystal's structure and ground state.", "Its volume ends 5% smaller than in the measured structure from which it began. The calculation leaves out thermal and zero-point expansion."]}, "run_times": {"this_property": ["r²SCAN single point, 2 runs (60 atoms): 10 s (18 k-points) and 21 s (64 k-points) on 16 vCPUs (Intel Xeon).", "r²SCAN single point with band energies, 2 runs (60 atoms, 18 k-points): 17 s (bands at 11 k-points) and 37 s (bands at 57 k-points) on 16 vCPUs (Intel Xeon).", "r²SCAN+SOC single point with band energies (60 atoms, 18 k-points, with a search for the band edges over many further k-points): 50 s on 16 vCPUs (Intel Xeon).", "Together these used 36 vCPU-minutes."]}}